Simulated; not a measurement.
{"formula": "K2PdSe10", "space_group": "Pbam", "property": "the gap, split-off energies, and Rashba and valley splittings of an insulator", "method": {"name": "a study of the band edges with spin–orbit coupling, starting from the crystal as relaxed in r²SCAN+rVV10", "program": "dft", "settings": {"functional": "r2SCAN"}, "run_in": "r²SCAN with spin–orbit coupling", "as_run": ["The DFT code calculated the crystal again in r²SCAN with spin–orbit coupling, self-consistently and with no atom moved."], "in_general": "The DFT code finds the band edges self-consistently with spin–orbit coupling, on the ground state's structure. A Rashba or other linear coefficient is half the slope at which the spins' branches part, from where time reversal joins them. In r²SCAN, split-off energies lie typically 5% under the measurements in Carrier and Wei (arXiv:cond-mat/0403409). One giant Rashba splitting matches Sakano's photoemission (arXiv:1205.3005). The gaps are too narrow. The DFT code gives the levels and spins. Our own scripts take their differences and slopes, and take the crystal field out of a split-off energy by Hopfield's model."}, "notes": ["The DFT code calculated the crystal again in r²SCAN with spin–orbit coupling, self-consistently and with no atom moved.", "The crystal has an inversion, which with time reversal keeps every level twofold, so no band's spins are split."], "values": {"band_gap_with_spin–orbit_coupling_in_r²SCAN_in_eV": 1.02, "split-off_energy_of_the_valence_edge_in_r²SCAN_in_eV": null, "spin_splitting_at_the_valence_edge_in_r²SCAN_in_meV": 0, "linear_coefficient_of_the_valence_edge's_spin_splitting_in_r²SCAN_in_eV_Å": 0, "share_of_Rashba's_pattern_in_the_valence_edge's_spins_in_r²SCAN_in_%": 0, "share_of_the_valence_edge's_spins_on_one_axis_in_r²SCAN_in_%": null, "overall_share_of_the_valence_edge's_spins_on_one_axis_in_r²SCAN_in_%": null, "split-off_energy_of_the_conduction_edge_in_r²SCAN_in_eV": null, "spin_splitting_at_the_conduction_edge_in_r²SCAN_in_meV": 0, "linear_coefficient_of_the_conduction_edge's_spin_splitting_in_r²SCAN_in_eV_Å": 0, "share_of_Rashba's_pattern_in_the_conduction_edge's_spins_in_r²SCAN_in_%": 0, "share_of_the_conduction_edge's_spins_on_one_axis_in_r²SCAN_in_%": null, "overall_share_of_the_conduction_edge's_spins_on_one_axis_in_r²SCAN_in_%": null, "valley_splitting_of_the_valence_edge_in_r²SCAN_in_meV": 0}, "structure": {"cell": {"a": 8.32, "b": 16.477, "c": 10.994}, "sites": [["K", "4g", 0.2234, 0.1222, 0], ["K", "4h", 0.2428, 0.387, 0.5], ["Pd", "4e", 0, 0, 0.2513], ["Se", "4g", 0.1443, 0.409, 0], ["Se", "4h", 0.1758, 0.1779, 0.5], ["Se", "8i", 0.0337, 0.8535, 0.2315], ["Se", "8i", 0.1539, 0.6516, 0.3318], ["Se", "8i", 0.2011, 0.3238, 0.1673], ["Se", "8i", 0.2085, 0.5167, 0.2701]], "relaxed_in": "r²SCAN+rVV10", "starting_structure": "a measured one from the Crystallography Open Database"}, "notes_on_the_results": {"notes": ["Band gap with the coupling: 1.02 eV, direct, at Γ, against 1.02 eV without it.", "Without the coupling, neither edge is a threefold level that lies clear of the other bands, so no split-off energy is given."]}, "run_times": {"this_calculation": ["r²SCAN single point (52 atoms, 8 k-points): 50 s on 4 vCPUs (AMD EPYC).", "r²SCAN single point (52 atoms, 36 k-points): 45 s on 16 vCPUs (AMD EPYC).", "r²SCAN single point with band energies, 2 runs (52 atoms, 8 k-points): 35 s (bands at 4 k-points) and 71 s (bands at 33 k-points) on 16 vCPUs.", "r²SCAN+SOC single point with band energies (52 atoms, 8 k-points, with a search for the band edges over many further k-points): 3.0 min on 16 vCPUs (Intel Xeon).", "Together these used 92 vCPU-minutes."]}}